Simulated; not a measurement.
{"formula": "La2Zn5Ge3", "space_group": "Ibam", "property": "electric field gradients and quadrupole couplings", "method": {"name": "r²SCAN", "program": "dft", "known_error": "In our tests on 74 crystals, 83 quadrupole couplings of various elements lay typically 10% from the measured ones, and within 25% four times in five, though small ones can be far off."}, "notes": ["The gradients are for atoms at rest. Vzz is the tensor's principal value of largest size. A coupling is the size of eQVzz/h, for the isotope's tabulated quadrupole moment Q (Stone, IAEA, INDC(NDS)-0833, 2021). A site's number counts its element's sites in the structure's order."], "caution": "Some of these results are doubtful; see the notes after them.", "values": {"sites": {"La": {"Vzz_1e21_V_per_m2": 4.23, "asymmetry": 0.13, "Vzz_axis": "at 53° to its shortest bond (to Ge)", "isotope": "139La", "quadrupole_coupling_size_MHz": 21.1, "highest_NQR_line_MHz": 4.51}, "Zn1": {"Vzz_1e21_V_per_m2": -1.93, "asymmetry": 0.58, "isotope": "67Zn", "quadrupole_coupling_size_MHz": 5.7, "highest_NQR_line_MHz": 1.62}, "Zn2": {"Vzz_1e21_V_per_m2": -3.27, "asymmetry": 0.13, "isotope": "67Zn", "quadrupole_coupling_size_MHz": 9.64, "highest_NQR_line_MHz": 2.88}, "Zn3": {"Vzz_1e21_V_per_m2": -1.85, "asymmetry": 0.4, "isotope": "67Zn", "quadrupole_coupling_size_MHz": 5.45, "highest_NQR_line_MHz": 1.59}, "Ge1": {"Vzz_1e21_V_per_m2": -12.5, "asymmetry": 0.28, "isotope": "73Ge", "quadrupole_coupling_size_MHz": 59.2, "highest_NQR_line_MHz": 9.8}, "Ge2": {"Vzz_1e21_V_per_m2": 1.9, "asymmetry": 0.87, "isotope": "73Ge", "quadrupole_coupling_size_MHz": 9.0, "highest_NQR_line_MHz": 1.4}}}, "structure": {"cell": {"a": 10.367, "b": 12.342, "c": 6.075}, "sites": [["La", "8j", 0.2366, 0.3758, 0], ["Zn", "4a", 0, 0, 0.25], ["Zn", "8g", 0, 0.232, 0.25], ["Zn", "8j", 0.1176, 0.6372, 0], ["Ge", "4b", 0.5, 0, 0.25], ["Ge", "8j", 0.1441, 0.1182, 0]], "relaxed_in": "r²SCAN", "starting_structure": "a calculated one from the Alexandria database"}, "ground_state": {"method": "r²SCAN", "program": "dft", "energy_above_hull_meV_per_atom": 12, "magnetic_order": "none"}, "notes_on_the_results": {"notes": ["Among the atoms of La, Vzz lies along 2 different directions.", "At Zn1, Zn2, Zn3, Ge1 and Ge2, a coarser mesh of k-points may change the gradient by up to a quarter, or by 0.04 × 10²¹ V/m² where it is small.", "Where the asymmetry is near 1, Vzz's sign and axis say little."]}, "run_times": {"this_property": ["r²SCAN single point with electric field gradients, 2 runs (20 atoms): 25 s (256 k-points) and 39 s (540 k-points) on 16 vCPUs (AMD EPYC)."]}}